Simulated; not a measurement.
{"formula": "ThTa6Cl18", "space_group": "R-3", "property": "electric field gradients and quadrupole couplings", "method": {"name": "r²SCAN+rVV10", "program": "dft", "known_error": "In our tests on 74 crystals, 83 quadrupole couplings of various elements lay typically 10% from the measured ones, and within 25% four times in five, though small ones can be far off."}, "notes": ["The gradients are for atoms at rest. Vzz is the tensor's principal value of largest size. A coupling is the size of eQVzz/h, for the isotope's tabulated quadrupole moment Q (Stone, IAEA, INDC(NDS)-0833, 2021). A site's number counts its element's sites in the structure's order.", "Spin–orbit coupling is left out, which can move the gradients at and beside Th and Ta. In our tests it moved some heavy elements' by next to nothing, and Bi's in Bi₂Se₃ by over half.", "We haven't compared a gradient at Th with measurement, so the known error doesn't cover it.", "The remaining notes are on the crystal's structure and ground state.", "The gap of a halide in r²SCAN+rVV10 is typically 25 to 35% too narrow, by our tests.", "With spin–orbit coupling a gap in r²SCAN+rVV10 is usually too narrow, so it needn't be nearer the real one than the gap without."], "structure": {"cell": {"a": 9.312, "c": 25.565}, "sites": [["Th", "3a", 0, 0, 0], ["Ta", "18f", 0.0381, 0.1927, 0.5455], ["Cl", "18f", 0.0334, 0.2513, 0.9393], ["Cl", "18f", 0.0456, 0.231, 0.3905], ["Cl", "18f", 0.0582, 0.2491, 0.1672]], "relaxed_in": "r²SCAN+rVV10", "starting_structure": "a guess, made by putting other elements into another crystal's structure, and relaxing or resizing it with learned potentials"}, "values": {"sites": {"Th": {"Vzz_1e21_V_per_m2": -4.93, "asymmetry": 0.0, "isotope": "229Th", "quadrupole_coupling_size_MHz": 370, "highest_NQR_line_MHz": 111}, "Ta": {"Vzz_1e21_V_per_m2": -5.44, "asymmetry": 0.03, "isotope": "181Ta", "quadrupole_coupling_size_MHz": 417, "highest_NQR_line_MHz": 89.4}, "Cl1": {"Vzz_1e21_V_per_m2": 8.92, "asymmetry": 0.27, "Vzz_axis": "at 13° to its shortest bond (to Ta)", "isotope": "35Cl", "quadrupole_coupling_size_MHz": 17.6, "highest_NQR_line_MHz": 8.92}, "Cl2": {"Vzz_1e21_V_per_m2": -10.1, "asymmetry": 0.57, "Vzz_axis": "at 90° to its shortest bond (to Ta)", "isotope": "35Cl", "quadrupole_coupling_size_MHz": 20.0, "highest_NQR_line_MHz": 10.5}, "Cl3": {"Vzz_1e21_V_per_m2": -10.2, "asymmetry": 0.57, "Vzz_axis": "at 90° to its shortest bond (to Ta)", "isotope": "35Cl", "quadrupole_coupling_size_MHz": 20.1, "highest_NQR_line_MHz": 10.6}}}, "ground_state": {"method": "r²SCAN+rVV10", "program": "dft", "energy_above_hull_meV_per_atom": 0, "magnetic_order": "none"}, "notes_on_the_results": {"notes": ["By Löwdin's projections, Cl1's p orbital along the axis of Vzz holds 1.70 electrons, and the two across it 1.85 each on average; Cl2's p orbital along the axis of Vzz holds 1.89 electrons, and the two across it 1.71 each on average; Cl3's p orbital along the axis of Vzz holds 1.88 electrons, and the two across it 1.71 each on average. These counts move charge from anions to cations, so they compare only between sites with like neighbours, and to about 0.03 electron. In our tests an imbalance of under 0.2 electron followed the gradient poorly."]}, "run_times": {"this_property": ["r²SCAN+rVV10 single point with electric field gradients (25 atoms, 4×4×4 k-mesh): 24 s on 16 vCPUs (Intel Xeon).", "r²SCAN+rVV10 single point (25 atoms, 4×4×4 k-mesh): 29 s on 16 vCPUs (Intel Xeon).", "Together these used 14 vCPU-minutes."]}}